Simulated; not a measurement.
{"formula": "Y3AgGa2", "space_group": "P-3m1", "property": "optical response and colour of a metal", "method": {"name": "r²SCAN", "program": "dft", "known_error": "In our tests on 21 metals, its reflectance near 633 nm missed the measured one by 4 percentage points in the median, but by 19 to 28 in copper, TiN and AuAl₂, and in an earlier test by 38 in VN."}, "notes": ["The spectrum is that of independent particles, without local fields or spin–orbit coupling. The free electrons' damping isn't calculated, but taken as 0.1 eV. The transitions between bands are smeared by 0.1 eV, and their lifetimes, which would smooth peaks and dips, are left out.", "A reflectance is a flat surface's at normal incidence, and the colour is that of its mirror reflection in daylight. They and ε are means over polarisations. The film is free-standing and has that mean ε, and the sunlight is AM1.5G. The sphere is far smaller than the wavelength, and a value for a range is a mean over photon energy.", "The lowest plasmon is taken as the first energy at which ε₁ rises through zero with an ε₂ under 2, or under 5 if that zero is sharp. The strongest peak of energy loss can lie far higher. Over 8 eV ε₁ often grazes zero, so the plasmon can be many eV wide, and another zero could have counted. Its energy hasn't been tested against measurement."], "values": {"unscreened_plasma_energy_of_free_electrons_eV": 2.51, "least_unscreened_plasma_energy_over_polarisations_eV": 2.24, "polarisation_of_plasmon_and_onset": "across c", "lowest_plasmon_eV": 12.66, "interband_onset_eV": null, "reflectance_percent": {"450 nm": 55, "550 nm": 53, "633 nm": 54, "650 nm": 54}, "permittivity_at_633_nm": {"ε1": 2.3, "ε2": 22}, "interband_ε2": {"0.5 eV": 56, "0.75 eV": 23, "1 eV": 16, "1.25 eV": 21, "1.5 eV": 27, "2 eV": 22, "3 eV": 13, "5 eV": 5.9}, "colour_CIELAB": {"L*": 78, "a*": 1, "b*": -1, "C*": 1}, "sunlight_absorbed_by_an_opaque_piece_percent": 46, "daylight_through_a_10_nm_film_percent": 22, "width_of_hyperbolic_range_eV": 0.0, "absorption_of_a_small_sphere_in_water_um2_per_um3": {"400 to 700 nm": 15, "700 to 1350 nm": 5.0}, "mean_interband_ε2_from_800_to_2500_nm": 24}, "structure": {"cell": {"a": 5.08, "c": 12.474}, "sites": [["Y", "2c", 0, 0, 0.2464], ["Y", "2d", "1/3", "2/3", 0.0797], ["Y", "2d", "1/3", "2/3", 0.5823], ["Ag", "2d", "1/3", "2/3", 0.3253], ["Ga", "1a", 0, 0, 0], ["Ga", "1b", 0, 0, 0.5], ["Ga", "2d", "1/3", "2/3", 0.8257]], "relaxed_in": "r²SCAN", "starting_structure": "a calculated one from the Alexandria database"}, "ground_state": {"method": "r²SCAN", "program": "dft", "energy_above_hull_meV_per_atom": 58, "magnetic_order": "none"}, "notes_on_the_results": {"notes": ["The free electrons' plasma energy is 2.51 eV (2.6 across c and 2.2 along c). The plasmon is given for light polarised across c, where the crystal conducts best. That polarisation's ε₁ first rises through zero at 0.96 eV, but with an ε₂ of 16 that is too damped to count as a plasmon. The lowest zero that is sharp, or has little loss, is the plasmon at 12.66 eV.", "Up to 8 eV, the mean ε₂ of the transitions between bands has a local peak of 27 at 1.5 eV. For light polarised across c, the ε₂ of the transitions between bands is already over 1 at 0.3 eV, the lowest energy that is looked at, so no onset is given. A clear window, in which it stays under 1 just above the plasmon, is looked for only where the plasmon lies under 5 eV.", "At 633 nm, depending on the polarisation, it reflects 55% across c and 52% along c, a contrast of 2 points by the unrounded values.", "The absorption of a small sphere of it in water has no strong, clear peak between 0.5 and 5 eV, but rises to 78 μm² per μm³ by 5 eV. The sphere's plasmon needs ε₁ near −3.5 and a small ε₂.", "From 2.19 eV to 2.39 eV, ε₁ is negative for one polarisation and positive for another, and that is the widest of several such stretches. But to count as hyperbolic it has to be larger in size than ε₂ in both, and no such range is 0.05 eV wide. Within that stretch it comes nearest at 2.35 eV, where ε is −0.46 + 20i across c and 0.53 + 20i along c."]}, "run_times": {"this_property": ["r²SCAN single point with independent-particle optics (12 atoms, 243 k-points, 188 bands, k·p interpolation between the k-points): 2.0 min on 4 vCPUs (AMD EPYC)."]}}